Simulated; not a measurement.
{"formula": "BiI3", "space_group": "R-3", "property": "Bader charges", "method": {"name": "r²SCAN+rVV10, with Bader's analysis of the density", "program": "our DFT code", "known_error": "In our tests on over 100 crystals, our DFT code's and VASP's mean charges of an element differed by 0.01 e in the median, and by about 0.3 e at most, in perchlorates, where our DFT code's match a calculation with all the electrons."}, "notes": ["A Bader charge is not an oxidation state: in a salt it's usually smaller, and in an alloy it also counts how the atoms share the space.", "Our own script averages the atoms' charges, and gives any maximum of the density on a bond between two like atoms of a non-metal or metalloid to those atoms.", "The values leave out spin–orbit coupling.", "The remaining notes are on the crystal's structure and ground state.", "Without spin–orbit coupling, the gap in r²SCAN+rVV10 of a compound of Pb, Bi or Po can be far wider than the real one, as it is in PbTe and Bi₂Te₃.", "With spin–orbit coupling a gap in r²SCAN+rVV10 is usually too narrow, so it needn't be nearer the real one than the gap without."], "values": {"mean_charges_e": {"Bi": 1.18, "I": -0.39}, "mean_basin_volumes_Å3": {"Bi": 24.4, "I": 48.8}}, "structure": {"cell": {"a": 7.55, "c": 20.871}, "sites": [["Bi", "6c", 0, 0, 0.1666], ["I", "18f", 0.0033, 0.3353, 0.9198]], "relaxed_in": "r²SCAN+rVV10", "starting_structure": "a measured one from the Crystallography Open Database"}, "ground_state": {"method": "r²SCAN+rVV10", "program": "our DFT code", "energy_above_hull_meV_per_atom": 0, "magnetic_order": "none"}, "run_times": {"this_property": ["Our DFT code, r²SCAN+rVV10 single point with Bader charges (8 atoms, 5×5×5 k-mesh): 29 s on 4 vCPUs (AMD EPYC)."]}}